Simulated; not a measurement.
{"formula": "Ba2CaIn2Bi4", "space_group": "C2/m", "property": "relaxed structure and formation energy", "method": {"name": "r²SCAN+rVV10", "program": "our DFT code", "known_error": "On compounds with a large volume per atom in our tests, it missed measured formation enthalpies by 0.06 eV per atom and volumes by 1.7% on average. Its competing phases and elements may have used one too. Put on one zero, their energies agreed within 0.13 meV per atom in nine of ten, but about one magnetic run in fifty ended in another state."}, "notes": ["The values with spin–orbit coupling rest on a further run, with no atom moved. All the others leave it out. In our tests on six compounds, our DFT code and VASP differed by 0.01 eV per atom on average in the coupling's effect on the formation energy.", "The hull is built from a list of measured and predicted phases of these elements, in the same method. Most of those were relaxed by a learned potential and then loosely by DFT, which in a few left the potential's cell as it was.", "Without spin–orbit coupling, which lowers free atoms of Tl, Pb, Bi and Po, the cohesive energy is too high.", "The states at the Fermi level are averaged over about 0.1 eV.", "A label such as Bi1 counts that element's sites, in the structure's order.", "The formation energy is relative to bcc Ba, fcc Ca, fcc In and rhombohedral Bi.", "Our list of phases has no other structure of this formula, so none was compared."], "values": {"formation_energy_eV_per_atom": -0.789, "energy_above_hull_meV_per_atom": 0, "cohesive_energy_eV_per_atom": 3.25, "band_gap_eV": 0.0, "states_at_fermi_level_per_eV_per_atom": 0.2, "unenhanced_sommerfeld_coefficient_mJ_per_K2_per_mol_of_atoms": 0.48, "density_g_per_cm3": 7.33, "volume_Å3_per_atom": 34.74, "magnetic_order": "none", "formation_energy_with_spin_orbit_eV_per_atom": -0.778, "band_gap_with_spin_orbit_eV": 0.0, "states_at_fermi_level_with_spin_orbit_per_eV_per_atom": 0.25, "dimensions_of_bonding": 3, "is_polar": false, "nearest_neighbours_Å": {"In–Bi": 2.94, "Ca–Bi": 3.29, "Ba–Bi": 3.65}, "neighbours": {"Ba": "7 Bi at 3.65 to 3.82 Å, 3 In (1 at 3.76 and 2 at 3.83 Å) and 1 Ba at 4.23 Å [1 more Bi at 4.34 Å]", "Ca": "6 Bi (4 at 3.29 and 2 at 3.34 Å) and 4 In at 3.79 Å", "In": "4 Bi (1 at 2.94, 2 at 2.99 and 1 at 3.15 Å), 3 Ba (1 at 3.76 and 2 at 3.83 Å) and 2 Ca at 3.79 Å", "Bi1": "3 In (2 at 2.99 and 1 at 3.15 Å), 1 Ca at 3.34 Å and 3 Ba (1 at 3.65 and 2 at 3.67 Å) [1 more Ba at 4.34 Å]", "Bi2": "1 In at 2.94 Å, 2 Ca at 3.29 Å, 1 Bi at 3.49 Å and 4 Ba (2 at 3.68 and 2 at 3.82 Å)"}, "shortest_distances_of_other_pairs_Å": {"In–In": 3.92}, "lowest_mixture_of_other_formulas": [{"formula": "Ba5In2Bi6", "space_group": "Pbam", "share_of_atoms": 0.433, "formation_energy_eV_per_atom": -0.927, "structure_is_by_analogy": true}, {"formula": "Ca5In2Bi6", "space_group": "Pbam", "share_of_atoms": 0.289, "formation_energy_eV_per_atom": -0.781, "structure_is_by_analogy": true}, {"formula": "BaIn2Bi2", "space_group": "P2_1/m", "share_of_atoms": 0.278, "formation_energy_eV_per_atom": -0.538, "structure_is_by_analogy": true}], "energy_above_that_mixture_meV_per_atom": -12}, "structure": {"cell": {"a": 17.113, "b": 5.124, "c": 7.607, "beta": 110.37}, "sites": [["Ba", "4i", 0.1317, 0, 0.6046], ["Ca", "2a", 0, 0, 0], ["In", "4i", 0.3371, 0, 1.0022], ["Bi", "4i", 0.2071, 0, 0.2112], ["Bi", "4i", 0.492, 0, 0.7227]], "relaxed_in": "r²SCAN+rVV10", "before_relaxation": {"source": "a calculated one from the Alexandria database", "space_group": "C2/m", "cell": {"a": 17.331, "b": 5.356, "c": 7.444, "beta": 110.11}, "sites": [["Ba", "4i", 0.1338, 0, 0.6159], ["Ca", "2a", 0, 0, 0], ["In", "4i", 0.3365, 0, 0.9945], ["Bi", "4i", 0.2048, 0, 0.2081], ["Bi", "4i", 0.4903, 0, 0.7202]]}}, "notes_on_the_results": {"notes": ["DFT reaches this structure both by itself and after a learned potential has taken the relaxation's first steps. No distortion of lower symmetry was looked for, except any that an order of spins or orbitals brings, so the crystal may be unstable against one.", "The relaxed crystal is itself among the listed phases, one from Alexandria.", "No moments survive from a start with parallel spins.", "Its electrons could fill whole bands, but these overlap the next by at least 1.73 eV."]}, "run_times": {"relaxation_and_ground_state": ["The learned potential PET-MAD, first guess at the structure, which DFT may not use (9 atoms): 16 s on 4 vCPUs (Intel Xeon).", "Our DFT code, r²SCAN+rVV10 single point, 3 runs (9 atoms): from 14 s (120 k-points, light settings) to 23 s (36 k-points, spin-polarised) on 4 vCPUs (AMD EPYC), summing to 58 s.", "Our DFT code, r²SCAN+rVV10 single point, 2 runs (9 atoms): 10 s (120 k-points, spin-polarised, light settings) and 11 s (315 k-points) on 16 vCPUs (AMD EPYC).", "Our DFT code, r²SCAN+rVV10 relaxation, 4 runs (9 atoms): from 10 s (135 k-points, 2 steps) to 34 s (315 k-points, 8 steps) on 16 vCPUs (AMD EPYC), summing to 82 s.", "Our DFT code, r²SCAN+rVV10 single point with band energies (9 atoms, 160 k-points, bands at 238 k-points): 24 s on 16 vCPUs (AMD EPYC).", "Our DFT code, r²SCAN+rVV10 single point with density of states (9 atoms, 72 k-points, 576-point k-mesh for the density of states): 11 s on 16 vCPUs (AMD EPYC).", "Our DFT code, r²SCAN+rVV10+SOC single point with density of states (9 atoms, 72 k-points, 576-point k-mesh for the density of states): 46 s on 16 vCPUs (AMD EPYC).", "Together these used 54 vCPU-minutes."]}}